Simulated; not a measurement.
{"formula": "Sr2InAlS5", "space_group": "Cmc2_1", "property": "dielectric response", "method": {"name": "r²SCAN perturbation theory, at 0 K", "program": "dft", "known_error": "In our tests against measurements, in r²SCAN, electronic permittivities of main-group and closed-shell compounds were typically 4% too high (65 crystals), and static ones under 20 were 4% off (85, mostly measured at room temperature)."}, "notes": ["The indices and the reflectance, at normal incidence, hold well below the gap and above the vibrations, and the polarisability is by Clausius and Mossotti's relation. A single permittivity is a mean over directions, and the single index and the reflectance follow from the mean electronic permittivity. The principal indices are listed lowest first, and the birefringence is their spread.", "Tensors have x along a and y in the plane of a and b, and a Born tensor is that of the atom at its site's listed position, with a row for each direction of the field. An element's sites are numbered in the structure's order.", "The listed frequencies are harmonic, at Γ and transverse, with each degenerate set given once. Stability away from Γ wasn't calculated.", "The static permittivity is for a cell that keeps its shape, so it leaves out any part from a piezoelectric strain.", "The remaining notes are on the crystal's structure and ground state.", "The gap in r²SCAN is typically 20 to 30% too narrow, by our tests."], "caution": "Some of these results are doubtful; see the notes after them.", "values": {"static_permittivity": 14.5, "electronic_permittivity": 5.17, "ionic_permittivity": 9.32, "refractive_index": 2.27, "principal_refractive_indices": [2.238, 2.267, 2.319], "birefringence": 0.081, "reflectance_below_the_gap": 0.152, "electronic_polarisability_Å3_per_formula_unit": 29.2, "static_permittivity_tensor": [[13.3, 0, 0], [0, 15.8, 0], [0, 0, 14.4]], "electronic_permittivity_tensor": [[5.38, 0, 0], [0, 5.14, 0], [0, 0, 5.01]], "born_charges_e": [{"site": "Sr1", "mean": 2.57, "tensor": [[2.37, 0, 0], [0, 2.58, 0.26], [0, 0.29, 2.78]]}, {"site": "Sr2", "mean": 2.62, "tensor": [[2.54, 0, 0], [0, 2.59, -0.19], [0, 0.2, 2.71]]}, {"site": "In", "mean": 3.33, "tensor": [[4.05, 0, 0], [0, 3.26, -0.19], [0, -0.19, 2.68]]}, {"site": "Al", "mean": 2.49, "tensor": [[2.8, 0, 0], [0, 2.56, 0.22], [0, 0.37, 2.09]]}, {"site": "S1", "mean": -2.11, "tensor": [[-2.6, 0, 0], [0, -2.15, -0.1], [0, -0.01, -1.57]]}, {"site": "S2", "mean": -2.32, "tensor": [[-2.85, 0, 0], [0, -1.79, 0.21], [0, 0.25, -2.33]]}, {"site": "S3", "mean": -2.25, "tensor": [[-2.39, 0, 0], [0, -2.28, -0.18], [0, -0.25, -2.1]]}, {"site": "S4", "mean": -2.23, "tensor": [[-2.07, 0, 0], [0, -2.36, -0.04], [0, -0.06, -2.24]]}, {"site": "S5", "mean": -2.09, "tensor": [[-1.86, 0, 0], [0, -2.4, -0.1], [0, -0.19, -2.03]]}], "infrared_active_frequencies_cm-1": [49, 60, 64, 71, 76, 82, 90, 94, 103, 105, 105, 110, 112, 119, 124, 145, 149, 155, 179, 182, 190, 198, 204, 206, 213, 218, 225, 232, 236, 260, 261, 270, 292, 299, 301, 320, 324, 381, 411, 415, 485, 509], "permittivity_that_each_adds": [0.95, 0.15, 0.01, 1.55, 0.02, 0.35, 0.01, 0.48, 0.02, 0.05, 0.68, 0.72, 0.02, 0.01, 0.02, 0.07, 0.13, 0.0, 0.04, 0.18, 0.18, 0.15, 0.33, 0.72, 0.52, 0.56, 0.39, 0.14, 0.17, 0.04, 0.0, 0.03, 0.0, 0.06, 0.0, 0.0, 0.02, 0.26, 0.16, 0.01, 0.1, 0.01], "other_optical_frequencies_cm-1": [62, 79, 82, 106, 147, 192, 201, 224, 380], "highest_polar_longitudinal_frequency_cm-1": 512}, "structure": {"cell": {"a": 3.877, "b": 17.774, "c": 12.196}, "sites": [["Sr", "4a", 0, 0.1128, 0], ["Sr", "4a", 0, 0.1242, 0.3657], ["In", "4a", 0, 0.2164, 0.6502], ["Al", "4a", 0, 0.4386, 0.2406], ["S", "4a", 0, 0.0476, 0.6396], ["S", "4a", 0, 0.2865, 0.0078], ["S", "4a", 0, 0.3161, 0.2968], ["S", "4a", 0, 0.3557, 0.6791], ["S", "4a", 0, 0.4984, 0.3992]], "relaxed_in": "r²SCAN", "starting_structure": "a calculated one from the Alexandria database"}, "ground_state": {"method": "r²SCAN", "program": "dft", "energy_above_hull_meV_per_atom": 23, "magnetic_order": "none"}, "notes_on_the_results": {"notes": ["The k-mesh may be coarse for the vibrations. It wasn't refined further, since a small error in their forces would change the static permittivity by under 4%.", "Of the 9.32 that the ions add to the mean permittivity, 1.55 comes from the vibration at 71 cm⁻¹ (kinetic energy 42% S, 26% In and 25% Sr) and 0.95 from that at 49 cm⁻¹ (40% In, 32% S and 22% Sr). The polar vibrations' mean frequency, weighted by what each adds and taken over inverse squares, is 93 cm⁻¹.", "The lowest optical vibration's kinetic energy is 40% In, 32% S and 22% Sr, and the highest one's 63% Al and 36% S."]}, "run_times": {"this_property": ["r²SCAN DFPT Γ-point phonons, permittivity and Born charges with their ground state (18 atoms, 40 k-points, further k-points of its own for the field's response): 1.7 min on 16 vCPUs (Intel Xeon)."]}}